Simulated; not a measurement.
{"material": "amorphous Ti₀.₉Ta₀.₁O₂.₀₅ on 4H-SiC", "family": "amorphous insulators on GaN and silicon carbide", "design": {"channel": "4H-SiC", "host": "Ti", "guest": "Ta", "share": 0.1, "nitrogen": 0}, "what": "one periodic stack of amorphous Ti₀.₉Ta₀.₁O₂.₀₅ and 4H-SiC(0001), with two interfaces", "formula": "Ta4Ti31C120H24O84Si120", "method": "Quenched from the melt with the learned potential PET-MAD, and partly relaxed in r²SCAN with the channel's inner planes held. The barriers use this stack's line-up, HSE06 edges for the channel, and dielectric-dependent PBE0 edges for the vibrating glass. The channel is two mirrored halves, whose backs are capped with hydrogen and face each other across a gap.", "check_against_measurements": {"summary": "Barriers for holes were compared with 18 photoemission values from three groups, mostly of simple oxides on GaN. A change of insulator within one group's values was 0.63 eV off, against 1.03 eV for predicting no change, but among the metal oxides alone it was hardly better than predicting no change. Barriers for electrons failed the same check (1.6 eV off, no better than no change), and oxynitrides, the interface's own dipole and the other properties are unchecked.", "properties": {"barrier for holes": {"bar": "missed, with an error in a change of 0.63 eV, where 0.5 was allowed and predicting no change gives 1.03", "least_change_taken_as_resolved": "0.65 eV"}}, "failed": {"barrier for electrons": "an error in a change of 1.63 eV, against a bar of 0.50 and 1.60 for predicting no change"}}, "known_limit": "Against 12 measured cases on GaN and SiC, ten of this method's conduction edges were within about 0.8 eV, as often high as low. MgO's was about 3 eV too low, and that of an oxide of Al and Ti 1.5 eV too high. So a change in the barrier for electrons between insulators was no better than predicting none.", "caveats": ["By our own rule, a cell is partly crystallised if its cations' strongest Bragg peak is over half a perfect crystal's. Glassy ones have 0.15 to 0.4 of it, and some lie between.", "The hybrid's gaps of these glasses can miss those of real films by about 2 eV either way. Silica's is 9.9 eV against a measured 8.9 (Afanas'ev and Stesmans, 2000), and MgO's barriers on GaN are 2.3 eV for holes and 0.1 for electrons, against a measured 1.2 and 2.8 (Supardan and colleagues, 2019)."], "quench_ps": 13.8, "partly_crystallised": false, "strongest_bragg_peak_of_the_cations": 0.295, "barriers_ev": {"electrons": -0.608, "holes": 2.125}, "r2scan_gap_at_one_k_point_ev": 1.652, "largest_force_left_ev_angstrom": 0.224, "structure_from_learned_potential": {"lattice_angstrom": [[9.228, 5.328, 0.0], [-9.228, 5.328, 0.0], [0.0, 0.0, 45.835]], "sites_fractional": [["Si", 0.9965, 0.4967, 0.5988], ["Si", 0.1715, 0.8316, 0.5989], ["Si", 0.0045, 0.002, 0.5984], ["Si", 0.1692, 0.3317, 0.5986], ["Si", 0.3312, 0.6651, 0.5971], ["Si", 0.3356, 0.1705, 0.5955], ["Si", 0.5051, 0.5043, 0.5989], ["Si", 0.6634, 0.8388, 0.5984], ["Si", 0.5, 0.0081, 0.5965], ["Si", 0.6666, 0.3355, 0.5975], ["Si", 0.8304, 0.6659, 0.598], ["Si", 0.8314, 0.168, 0.5992], ["C", 0.1635, 0.6629, 0.5842], ["C", 0.3316, 0.0013, 0.5834], ["C", 0.1672, 0.1673, 0.5833], ["C", 0.335, 0.4993, 0.585], ["C", 0.4967, 0.8363, 0.5841], ["C", 0.5026, 0.3373, 0.5835], ["C", 0.6666, 0.6723, 0.5843], ["C", 0.8356, 0.0025, 0.5855], ["C", 0.6693, 0.1707, 0.5833], ["C", 0.8331, 0.5004, 0.584], ["C", 0.0021, 0.8332, 0.5859], ["C", 0.0011, 0.3321, 0.5854], ["Si", 0.1655, 0.6657, 0.5432], ["Si", 0.3327, 0.9998, 0.5426], ["Si", 0.1664, 0.1667, 0.5426], ["Si", 0.3336, 0.4995, 0.5434], ["Si", 0.4993, 0.8337, 0.543], ["Si", 0.5008, 0.3344, 0.5427], ["Si", 0.6664, 0.6678, 0.5433], ["Si", 0.8339, 0.0005, 0.5436], ["Si", 0.6675, 0.1676, 0.5427], ["Si", 0.8333, 0.4999, 0.5431], ["Si", 0.0005, 0.8333, 0.5438], ["Si", 0.0001, 0.333, 0.5436], ["C", 0.1667, 0.5, 0.5293], ["C", 0.3333, 0.8333, 0.5293], ["C", 0.1667, 1.0, 0.5293], ["C", 0.3333, 0.3333, 0.5293], ["C", 0.5, 0.6667, 0.5293], ["C", 0.5, 0.1667, 0.5293], ["C", 0.6667, 0.5, 0.5293], ["C", 0.8333, 0.8333, 0.5293], ["C", 0.6667, 1.0, 0.5293], ["C", 0.8333, 0.3333, 0.5293], ["C", 0.0, 0.6667, 0.5293], ["C", 0.0, 0.1667, 0.5293], ["Si", 0.1667, 0.5, 0.488], ["Si", 0.3333, 0.8333, 0.488], ["Si", 0.1667, 1.0, 0.488], ["Si", 0.3333, 0.3333, 0.488], ["Si", 0.5, 0.6667, 0.488], ["Si", 0.5, 0.1667, 0.488], ["Si", 0.6667, 0.5, 0.488], ["Si", 0.8333, 0.8333, 0.488], ["Si", 0.6667, 1.0, 0.488], ["Si", 0.8333, 0.3333, 0.488], ["Si", 0.0, 0.6667, 0.488], ["Si", 0.0, 0.1667, 0.488], ["C", 0.1667, 0.6667, 0.4743], ["C", 0.3333, 0.0, 0.4743], ["C", 0.1667, 0.1667, 0.4743], ["C", 0.3333, 0.5, 0.4743], ["C", 0.5, 0.8333, 0.4743], ["C", 0.5, 0.3333, 0.4743], ["C", 0.6667, 0.6667, 0.4743], ["C", 0.8333, 0.0, 0.4743], ["C", 0.6667, 0.1667, 0.4743], ["C", 0.8333, 0.5, 0.4743], ["C", 0.0, 0.8333, 0.4743], ["C", 0.0, 0.3333, 0.4743], ["Si", 0.1667, 0.6667, 0.4331], ["Si", 0.3333, 0.0, 0.4331], ["Si", 0.1667, 0.1667, 0.4331], ["Si", 0.3333, 0.5, 0.4331], ["Si", 0.5, 0.8333, 0.4331], ["Si", 0.5, 0.3333, 0.4331], ["Si", 0.6667, 0.6667, 0.4331], ["Si", 0.8333, 0.0, 0.4331], ["Si", 0.6667, 0.1667, 0.4331], ["Si", 0.8333, 0.5, 0.4331], ["Si", 0.0, 0.8333, 0.4331], ["Si", 0.0, 0.3333, 0.4331], ["C", 1.0, 0.5, 0.4195], ["C", 0.1667, 0.8333, 0.4195], ["C", 0.0, 0.0, 0.4195], ["C", 0.1667, 0.3333, 0.4195], ["C", 0.3333, 0.6667, 0.4195], ["C", 0.3333, 0.1667, 0.4195], ["C", 0.5, 0.5, 0.4195], ["C", 0.6667, 0.8333, 0.4195], ["C", 0.5, 1.0, 0.4195], ["C", 0.6667, 0.3333, 0.4195], ["C", 0.8333, 0.6667, 0.4195], ["C", 0.8333, 0.1667, 0.4195], ["Si", 1.0, 0.5, 0.3782], ["Si", 0.1667, 0.8333, 0.3782], ["Si", 0.0, 0.0, 0.3782], ["Si", 0.1667, 0.3333, 0.3782], ["Si", 0.3333, 0.6667, 0.3782], ["Si", 0.3333, 0.1667, 0.3782], ["Si", 0.5, 0.5, 0.3782], ["Si", 0.6667, 0.8333, 0.3782], ["Si", 0.5, 1.0, 0.3782], ["Si", 0.6667, 0.3333, 0.3782], ["Si", 0.8333, 0.6667, 0.3782], ["Si", 0.8333, 0.1667, 0.3782], ["C", 0.1667, 0.6667, 0.3644], ["C", 0.3333, 0.0, 0.3644], ["C", 0.1667, 0.1667, 0.3644], ["C", 0.3333, 0.5, 0.3644], ["C", 0.5, 0.8333, 0.3644], ["C", 0.5, 0.3333, 0.3644], ["C", 0.6667, 0.6667, 0.3644], ["C", 0.8333, 0.0, 0.3644], ["C", 0.6667, 0.1667, 0.3644], ["C", 0.8333, 0.5, 0.3644], ["C", 0.0, 0.8333, 0.3644], ["C", 0.0, 0.3333, 0.3644], ["H", 0.1667, 0.6667, 0.3411], ["H", 0.3333, 0.0, 0.3411], ["H", 0.1667, 0.1667, 0.3411], ["H", 0.3333, 0.5, 0.3411], ["H", 0.5, 0.8333, 0.3411], ["H", 0.5, 0.3333, 0.3411], ["H", 0.6667, 0.6667, 0.3411], ["H", 0.8333, 0.0, 0.3411], ["H", 0.6667, 0.1667, 0.3411], ["H", 0.8333, 0.5, 0.3411], ["H", 0.0, 0.8333, 0.3411], ["H", 0.0, 0.3333, 0.3411], ["Si", 0.999, 0.5013, 0.0006], ["Si", 0.1659, 0.8366, 1.0], ["Si", 0.0003, 0.0015, 0.9998], ["Si", 0.1613, 0.3365, 0.9977], ["Si", 0.3331, 0.6695, 0.9995], ["Si", 0.3342, 0.1669, 0.9998], ["Si", 0.497, 0.4993, 0.9978], ["Si", 0.6671, 0.8365, 0.0008], ["Si", 0.4998, 0.0027, 0.0005], ["Si", 0.6657, 0.3346, 0.0002], ["Si", 0.8373, 0.6715, 0.9989], ["Si", 0.8315, 0.1693, 0.9995], ["C", 0.1667, 0.6695, 0.0134], ["C", 0.3326, 0.0004, 0.0143], ["C", 0.1669, 0.1706, 0.0121], ["C", 0.3315, 0.501, 0.0124], ["C", 0.4994, 0.8351, 0.0138], ["C", 0.4992, 0.3354, 0.0132], ["C", 0.6661, 0.6666, 0.0122], ["C", 0.8348, 0.0038, 0.0135], ["C", 0.6662, 0.1681, 0.0142], ["C", 0.8325, 0.5031, 0.0133], ["C", 0.0003, 0.836, 0.0142], ["C", 0.9975, 0.3338, 0.014], ["Si", 0.1669, 0.6673, 0.0547], ["Si", 0.3331, 1.0, 0.055], ["Si", 0.1667, 0.1677, 0.0541], ["Si", 0.3328, 0.4998, 0.0541], ["Si", 0.4996, 0.8335, 0.0549], ["Si", 0.4997, 0.3338, 0.0545], ["Si", 0.6665, 0.6661, 0.0542], ["Si", 0.8339, 0.0011, 0.0547], ["Si", 0.6668, 0.1669, 0.055], ["Si", 0.8331, 0.5007, 0.0546], ["Si", 0.0001, 0.8337, 0.055], ["Si", 0.9996, 0.3331, 0.0548], ["C", 0.1667, 0.5, 0.0685], ["C", 0.3333, 0.8333, 0.0685], ["C", 0.1667, 1.0, 0.0685], ["C", 0.3333, 0.3333, 0.0685], ["C", 0.5, 0.6667, 0.0685], ["C", 0.5, 0.1667, 0.0685], ["C", 0.6667, 0.5, 0.0685], ["C", 0.8333, 0.8333, 0.0685], ["C", 0.6667, 1.0, 0.0685], ["C", 0.8333, 0.3333, 0.0685], ["C", 0.0, 0.6667, 0.0685], ["C", 0.0, 0.1667, 0.0685], ["Si", 0.1667, 0.5, 0.1099], ["Si", 0.3333, 0.8333, 0.1099], ["Si", 0.1667, 1.0, 0.1099], ["Si", 0.3333, 0.3333, 0.1099], ["Si", 0.5, 0.6667, 0.1099], ["Si", 0.5, 0.1667, 0.1099], ["Si", 0.6667, 0.5, 0.1099], ["Si", 0.8333, 0.8333, 0.1099], ["Si", 0.6667, 1.0, 0.1099], ["Si", 0.8333, 0.3333, 0.1099], ["Si", 0.0, 0.6667, 0.1099], ["Si", 0.0, 0.1667, 0.1099], ["C", 0.1667, 0.6667, 0.1236], ["C", 0.3333, 0.0, 0.1236], ["C", 0.1667, 0.1667, 0.1236], ["C", 0.3333, 0.5, 0.1236], ["C", 0.5, 0.8333, 0.1236], ["C", 0.5, 0.3333, 0.1236], ["C", 0.6667, 0.6667, 0.1236], ["C", 0.8333, 0.0, 0.1236], ["C", 0.6667, 0.1667, 0.1236], ["C", 0.8333, 0.5, 0.1236], ["C", 0.0, 0.8333, 0.1236], ["C", 0.0, 0.3333, 0.1236], ["Si", 0.1667, 0.6667, 0.1648], ["Si", 0.3333, 0.0, 0.1648], ["Si", 0.1667, 0.1667, 0.1648], ["Si", 0.3333, 0.5, 0.1648], ["Si", 0.5, 0.8333, 0.1648], ["Si", 0.5, 0.3333, 0.1648], ["Si", 0.6667, 0.6667, 0.1648], ["Si", 0.8333, 0.0, 0.1648], ["Si", 0.6667, 0.1667, 0.1648], ["Si", 0.8333, 0.5, 0.1648], ["Si", 0.0, 0.8333, 0.1648], ["Si", 0.0, 0.3333, 0.1648], ["C", 1.0, 0.5, 0.1784], ["C", 0.1667, 0.8333, 0.1784], ["C", 0.0, 0.0, 0.1784], ["C", 0.1667, 0.3333, 0.1784], ["C", 0.3333, 0.6667, 0.1784], ["C", 0.3333, 0.1667, 0.1784], ["C", 0.5, 0.5, 0.1784], ["C", 0.6667, 0.8333, 0.1784], ["C", 0.5, 1.0, 0.1784], ["C", 0.6667, 0.3333, 0.1784], ["C", 0.8333, 0.6667, 0.1784], ["C", 0.8333, 0.1667, 0.1784], ["Si", 1.0, 0.5, 0.2197], ["Si", 0.1667, 0.8333, 0.2197], ["Si", 0.0, 0.0, 0.2197], ["Si", 0.1667, 0.3333, 0.2197], ["Si", 0.3333, 0.6667, 0.2197], ["Si", 0.3333, 0.1667, 0.2197], ["Si", 0.5, 0.5, 0.2197], ["Si", 0.6667, 0.8333, 0.2197], ["Si", 0.5, 1.0, 0.2197], ["Si", 0.6667, 0.3333, 0.2197], ["Si", 0.8333, 0.6667, 0.2197], ["Si", 0.8333, 0.1667, 0.2197], ["C", 0.1667, 0.6667, 0.2335], ["C", 0.3333, 0.0, 0.2335], ["C", 0.1667, 0.1667, 0.2335], ["C", 0.3333, 0.5, 0.2335], ["C", 0.5, 0.8333, 0.2335], ["C", 0.5, 0.3333, 0.2335], ["C", 0.6667, 0.6667, 0.2335], ["C", 0.8333, 0.0, 0.2335], ["C", 0.6667, 0.1667, 0.2335], ["C", 0.8333, 0.5, 0.2335], ["C", 0.0, 0.8333, 0.2335], ["C", 0.0, 0.3333, 0.2335], ["H", 0.1667, 0.6667, 0.2568], ["H", 0.3333, 0.0, 0.2568], ["H", 0.1667, 0.1667, 0.2568], ["H", 0.3333, 0.5, 0.2568], ["H", 0.5, 0.8333, 0.2568], ["H", 0.5, 0.3333, 0.2568], ["H", 0.6667, 0.6667, 0.2568], ["H", 0.8333, 0.0, 0.2568], ["H", 0.6667, 0.1667, 0.2568], ["H", 0.8333, 0.5, 0.2568], ["H", 0.0, 0.8333, 0.2568], ["H", 0.0, 0.3333, 0.2568], ["O", 0.3409, 0.5256, 0.9078], ["Ti", 0.1787, 0.1639, 0.6549], ["O", 0.8989, 0.1093, 0.7433], ["Ti", 0.3501, 0.0173, 0.9405], ["O", 0.3123, 0.9645, 0.7324], ["O", 0.7056, 0.5743, 0.786], ["O", 0.112, 0.8039, 0.8445], ["O", 0.4624, 0.5373, 0.7466], ["O", 0.7501, 0.9652, 0.6863], ["O", 0.9796, 0.7591, 0.8974], ["O", 0.3223, 0.6574, 0.6325], ["O", 0.6847, 0.0561, 0.9095], ["O", 0.134, 0.0938, 0.7559], ["O", 0.8432, 0.3442, 0.9193], ["Ti", 0.4008, 0.9484, 0.7655], ["O", 0.3408, 0.1524, 0.9645], ["O", 0.0023, 0.544, 0.787], ["Ti", 0.3153, 0.2004, 0.7799], ["O", 0.6516, 0.8649, 0.6332], ["Ta", 0.2118, 0.0546, 0.7182], ["O", 0.0609, 0.2878, 0.9032], ["O", 0.5505, 0.7272, 0.8052], ["O", 0.1326, 0.5555, 0.9135], ["O", 0.8657, 0.6957, 0.9632], ["O", 0.2116, 0.3618, 0.8575], ["Ti", 0.1371, 0.4671, 0.8755], ["Ti", 0.7606, 0.0989, 0.7752], ["O", 0.4029, 0.3812, 0.7955], ["O", 0.7897, 0.5604, 0.8591], ["Ti", 0.9444, 0.6845, 0.7018], ["O", 0.8117, 0.1683, 0.6351], ["O", 0.2861, 0.7113, 0.7517], ["Ti", 0.6721, 0.8878, 0.8261], ["O", 0.4879, 0.4906, 0.9621], ["O", 0.7734, 0.7985, 0.74], ["O", 0.1992, 0.8241, 0.6335], ["Ti", 0.5431, 0.0554, 0.8843], ["O", 0.7172, 0.0758, 0.8137], ["O", 0.7532, 0.817, 0.8536], ["Ti", 0.521, 0.4194, 0.72], ["O", 0.8268, 0.9552, 0.7905], ["O", 0.8136, 0.7291, 0.6834], ["O", 0.5301, 0.3464, 0.6813], ["O", 0.2956, 0.8587, 0.8021], ["O", 0.9981, 0.9895, 0.9637], ["O", 0.5086, 0.0423, 0.6313], ["O", 0.8191, 0.4971, 0.6802], ["Ti", 0.5364, 0.567, 0.7852], ["Ta", 0.7967, 0.4573, 0.7743], ["O", 0.529, 0.79, 0.7192], ["O", 0.9775, 0.4739, 0.6345], ["Ta", 0.2737, 0.7412, 0.664], ["O", 0.3351, 0.6771, 0.9638], ["O", 0.9386, 0.3106, 0.6904], ["O", 0.125, 0.4205, 0.7391], ["O", 0.6482, 0.2178, 0.8648], ["O", 0.4993, 0.012, 0.9647], ["O", 0.1017, 0.0474, 0.8682], ["Ti", 0.8408, 0.3517, 0.6624], ["O", 0.1084, 0.7252, 0.6857], ["Ti", 0.672, 0.5461, 0.6615], ["O", 0.0296, 0.8851, 0.7182], ["Ti", 0.996, 0.8495, 0.9408], ["Ti", 0.1317, 0.8857, 0.809], ["O", 0.9703, 0.4213, 0.8564], ["Ti", 0.0951, 0.566, 0.7535], ["O", 0.4361, 0.1264, 0.7779], ["O", 0.1648, 0.8509, 0.9639], ["O", 0.0336, 0.0204, 0.6345], ["O", 0.5257, 0.5116, 0.6341], ["O", 0.5801, 0.9817, 0.7609], ["O", 0.1809, 0.9897, 0.9189], ["Ti", 0.3289, 0.8261, 0.8435], ["Ti", 0.6956, 0.2125, 0.9388], ["O", 0.6679, 0.3276, 0.9648], ["Ti", 0.1497, 0.9208, 0.8807], ["Ti", 0.3382, 0.6938, 0.9248], ["Ti", 0.0175, 0.249, 0.7174], ["O", 0.7428, 0.3789, 0.8121], ["O", 0.3471, 0.8628, 0.9155], ["Ti", 0.4969, 0.1821, 0.6603], ["O", 0.2743, 0.6018, 0.6913], ["O", 0.6519, 0.1773, 0.6765], ["Ti", 0.6992, 0.9056, 0.9284], ["O", 0.993, 0.8244, 0.7817], ["O", 0.8239, 0.1742, 0.9632], ["O", 0.0008, 0.497, 0.9655], ["O", 0.2078, 0.0773, 0.8098], ["O", 0.1221, 0.179, 0.6953], ["O", 0.6284, 0.5696, 0.9026], ["O", 0.2952, 0.0883, 0.6796], ["Ti", 0.0239, 0.3898, 0.9371], ["O", 0.6647, 0.4273, 0.7398], ["O", 0.5089, 0.1482, 0.9165], ["Ti", 0.1802, 0.233, 0.8855], ["Ti", 0.6509, 0.0002, 0.6592], ["O", 0.6606, 0.3374, 0.6339], ["Ti", 0.3719, 0.6319, 0.7256], ["Ti", 0.6959, 0.7902, 0.7051], ["O", 0.3421, 0.1824, 0.6314], ["Ti", 0.4526, 0.4624, 0.9221], ["O", 0.5377, 0.7724, 0.914], ["O", 0.4484, 0.8926, 0.6746], ["O", 0.3491, 0.2864, 0.9046], ["O", 0.8113, 0.6484, 0.6327], ["O", 0.8364, 0.8602, 0.9149], ["O", 0.6714, 0.8494, 0.9657], ["Ta", 0.7864, 0.7063, 0.8822], ["O", 0.3467, 0.9792, 0.8674], ["O", 0.794, 0.2823, 0.7639], ["O", 0.1762, 0.31, 0.6344], ["O", 0.5277, 0.9027, 0.851], ["Ti", 0.7908, 0.3929, 0.8501], ["O", 0.2576, 0.6523, 0.8582], ["O", 0.9471, 0.5838, 0.7365], ["Ti", 0.9285, 0.9334, 0.7615], ["O", 0.5625, 0.5843, 0.6942], ["O", 0.1397, 0.3424, 0.9625], ["O", 0.3643, 0.2522, 0.7343]]}, "structure_after_r2scan": {"lattice_angstrom": [[9.228, 5.328, 0.0], [-9.228, 5.328, 0.0], [0.0, 0.0, 45.835]], "sites_fractional": [["Si", 0.997, 0.4936, 0.5989], ["Si", 0.1728, 0.8287, 0.5994], ["Si", 0.0046, 0.9987, 0.5984], ["Si", 0.1692, 0.3287, 0.5988], ["Si", 0.3318, 0.6619, 0.597], ["Si", 0.336, 0.1677, 0.5957], ["Si", 0.5053, 0.5014, 0.5989], ["Si", 0.6644, 0.8357, 0.5983], ["Si", 0.5003, 0.005, 0.5965], ["Si", 0.6674, 0.3332, 0.5975], ["Si", 0.8314, 0.6628, 0.598], ["Si", 0.8318, 0.1648, 0.5989], ["C", 0.1642, 0.6605, 0.5844], ["C", 0.332, 0.9988, 0.5837], ["C", 0.1676, 0.1647, 0.5835], ["C", 0.3354, 0.4966, 0.5851], ["C", 0.4974, 0.8336, 0.5843], ["C", 0.5028, 0.3347, 0.5838], ["C", 0.6675, 0.6696, 0.5846], ["C", 0.8361, 0.9998, 0.5856], ["C", 0.6695, 0.1682, 0.5835], ["C", 0.834, 0.498, 0.5841], ["C", 0.0029, 0.8304, 0.5863], ["C", 0.0016, 0.3296, 0.5855], ["Si", 0.1655, 0.6653, 0.5432], ["Si", 0.3326, 0.9993, 0.5427], ["Si", 0.1664, 0.1663, 0.5427], ["Si", 0.3337, 0.4989, 0.5434], ["Si", 0.4993, 0.8333, 0.543], ["Si", 0.5008, 0.334, 0.5428], ["Si", 0.6665, 0.6673, 0.5433], ["Si", 0.8341, 0.0001, 0.5435], ["Si", 0.6675, 0.1674, 0.5427], ["Si", 0.8335, 0.4994, 0.5431], ["Si", 0.0007, 0.8327, 0.5438], ["Si", 0.0003, 0.3325, 0.5436], ["C", 0.1667, 0.5, 0.5293], ["C", 0.3333, 0.8333, 0.5293], ["C", 0.1667, 1.0, 0.5293], ["C", 0.3333, 0.3333, 0.5293], ["C", 0.5, 0.6667, 0.5293], ["C", 0.5, 0.1667, 0.5293], ["C", 0.6667, 0.5, 0.5293], ["C", 0.8333, 0.8333, 0.5293], ["C", 0.6667, 1.0, 0.5293], ["C", 0.8333, 0.3333, 0.5293], ["C", 0.0, 0.6667, 0.5293], ["C", 0.0, 0.1667, 0.5293], ["Si", 0.1667, 0.5, 0.488], ["Si", 0.3333, 0.8333, 0.488], ["Si", 0.1667, 1.0, 0.488], ["Si", 0.3333, 0.3333, 0.488], ["Si", 0.5, 0.6667, 0.488], ["Si", 0.5, 0.1667, 0.488], ["Si", 0.6667, 0.5, 0.488], ["Si", 0.8333, 0.8333, 0.488], ["Si", 0.6667, 1.0, 0.488], ["Si", 0.8333, 0.3333, 0.488], ["Si", 0.0, 0.6667, 0.488], ["Si", 0.0, 0.1667, 0.488], ["C", 0.1667, 0.6667, 0.4743], ["C", 0.3333, 0.0, 0.4743], ["C", 0.1667, 0.1667, 0.4743], ["C", 0.3333, 0.5, 0.4743], ["C", 0.5, 0.8333, 0.4743], ["C", 0.5, 0.3333, 0.4743], ["C", 0.6667, 0.6667, 0.4743], ["C", 0.8333, 0.0, 0.4743], ["C", 0.6667, 0.1667, 0.4743], ["C", 0.8333, 0.5, 0.4743], ["C", 0.0, 0.8333, 0.4743], ["C", 0.0, 0.3333, 0.4743], ["Si", 0.1667, 0.6667, 0.4331], ["Si", 0.3333, 0.0, 0.4331], ["Si", 0.1667, 0.1667, 0.4331], ["Si", 0.3333, 0.5, 0.4331], ["Si", 0.5, 0.8333, 0.4331], ["Si", 0.5, 0.3333, 0.4331], ["Si", 0.6667, 0.6667, 0.4331], ["Si", 0.8333, 0.0, 0.4331], ["Si", 0.6667, 0.1667, 0.4331], ["Si", 0.8333, 0.5, 0.4331], ["Si", 0.0, 0.8333, 0.4331], ["Si", 0.0, 0.3333, 0.4331], ["C", 1.0, 0.5, 0.4195], ["C", 0.1667, 0.8333, 0.4195], ["C", 0.0, 0.0, 0.4195], ["C", 0.1667, 0.3333, 0.4195], ["C", 0.3333, 0.6667, 0.4195], ["C", 0.3333, 0.1667, 0.4195], ["C", 0.5, 0.5, 0.4195], ["C", 0.6667, 0.8333, 0.4195], ["C", 0.5, 1.0, 0.4195], ["C", 0.6667, 0.3333, 0.4195], ["C", 0.8333, 0.6667, 0.4195], ["C", 0.8333, 0.1667, 0.4195], ["Si", 1.0, 0.5, 0.3782], ["Si", 0.1667, 0.8333, 0.3782], ["Si", 0.0, 0.0, 0.3782], ["Si", 0.1667, 0.3333, 0.3782], ["Si", 0.3333, 0.6667, 0.3782], ["Si", 0.3333, 0.1667, 0.3782], ["Si", 0.5, 0.5, 0.3782], ["Si", 0.6667, 0.8333, 0.3782], ["Si", 0.5, 1.0, 0.3782], ["Si", 0.6667, 0.3333, 0.3782], ["Si", 0.8333, 0.6667, 0.3782], ["Si", 0.8333, 0.1667, 0.3782], ["C", 0.1667, 0.6667, 0.3644], ["C", 0.3333, 0.0, 0.3644], ["C", 0.1667, 0.1667, 0.3644], ["C", 0.3333, 0.5, 0.3644], ["C", 0.5, 0.8333, 0.3644], ["C", 0.5, 0.3333, 0.3644], ["C", 0.6667, 0.6667, 0.3644], ["C", 0.8333, 0.0, 0.3644], ["C", 0.6667, 0.1667, 0.3644], ["C", 0.8333, 0.5, 0.3644], ["C", 0.0, 0.8333, 0.3644], ["C", 0.0, 0.3333, 0.3644], ["H", 0.1667, 0.6667, 0.3411], ["H", 0.3333, 0.0, 0.3411], ["H", 0.1667, 0.1667, 0.3411], ["H", 0.3333, 0.5, 0.3411], ["H", 0.5, 0.8333, 0.3411], ["H", 0.5, 0.3333, 0.3411], ["H", 0.6667, 0.6667, 0.3411], ["H", 0.8333, 0.0, 0.3411], ["H", 0.6667, 0.1667, 0.3411], ["H", 0.8333, 0.5, 0.3411], ["H", 0.0, 0.8333, 0.3411], ["H", 0.0, 0.3333, 0.3411], ["Si", 0.9991, 0.4997, 0.0003], ["Si", 0.1649, 0.8368, 0.0009], ["Si", 0.9983, 0.0004, 0.0002], ["Si", 0.1615, 0.3344, 0.9988], ["Si", 0.3318, 0.6685, 0.9992], ["Si", 0.3336, 0.1662, 0.0004], ["Si", 0.4978, 0.4993, 0.9987], ["Si", 0.6656, 0.8355, 0.9999], ["Si", 0.4976, 0.0004, 0.0007], ["Si", 0.6646, 0.3325, 0.9998], ["Si", 0.8369, 0.6704, 0.9993], ["Si", 0.8322, 0.17, 0.0002], ["C", 0.1658, 0.6687, 0.0131], ["C", 0.3323, 0.0002, 0.0147], ["C", 0.1661, 0.1686, 0.0125], ["C", 0.3316, 0.5008, 0.0123], ["C", 0.4985, 0.8334, 0.0134], ["C", 0.4993, 0.3347, 0.0133], ["C", 0.6664, 0.6673, 0.0121], ["C", 0.8325, 0.0023, 0.0132], ["C", 0.6651, 0.1667, 0.014], ["C", 0.832, 0.5011, 0.0128], ["C", 0.999, 0.8353, 0.0146], ["C", 0.9981, 0.3336, 0.0145], ["Si", 0.1666, 0.667, 0.0546], ["Si", 0.3331, 0.9999, 0.0553], ["Si", 0.1665, 0.1671, 0.0544], ["Si", 0.3328, 0.5, 0.0542], ["Si", 0.4995, 0.8331, 0.0547], ["Si", 0.4999, 0.3336, 0.0546], ["Si", 0.6666, 0.6665, 0.0542], ["Si", 0.8333, 0.0006, 0.0547], ["Si", 0.6664, 0.1666, 0.0549], ["Si", 0.8329, 0.5001, 0.0545], ["Si", 0.9998, 0.8336, 0.0552], ["Si", 0.9996, 0.3331, 0.055], ["C", 0.1667, 0.5, 0.0685], ["C", 0.3333, 0.8333, 0.0685], ["C", 0.1667, 1.0, 0.0685], ["C", 0.3333, 0.3333, 0.0685], ["C", 0.5, 0.6667, 0.0685], ["C", 0.5, 0.1667, 0.0685], ["C", 0.6667, 0.5, 0.0685], ["C", 0.8333, 0.8333, 0.0685], ["C", 0.6667, 1.0, 0.0685], ["C", 0.8333, 0.3333, 0.0685], ["C", 0.0, 0.6667, 0.0685], ["C", 0.0, 0.1667, 0.0685], ["Si", 0.1667, 0.5, 0.1099], ["Si", 0.3333, 0.8333, 0.1099], ["Si", 0.1667, 1.0, 0.1099], ["Si", 0.3333, 0.3333, 0.1099], ["Si", 0.5, 0.6667, 0.1099], ["Si", 0.5, 0.1667, 0.1099], ["Si", 0.6667, 0.5, 0.1099], ["Si", 0.8333, 0.8333, 0.1099], ["Si", 0.6667, 1.0, 0.1099], ["Si", 0.8333, 0.3333, 0.1099], ["Si", 0.0, 0.6667, 0.1099], ["Si", 0.0, 0.1667, 0.1099], ["C", 0.1667, 0.6667, 0.1236], ["C", 0.3333, 0.0, 0.1236], ["C", 0.1667, 0.1667, 0.1236], ["C", 0.3333, 0.5, 0.1236], ["C", 0.5, 0.8333, 0.1236], ["C", 0.5, 0.3333, 0.1236], ["C", 0.6667, 0.6667, 0.1236], ["C", 0.8333, 0.0, 0.1236], ["C", 0.6667, 0.1667, 0.1236], ["C", 0.8333, 0.5, 0.1236], ["C", 0.0, 0.8333, 0.1236], ["C", 0.0, 0.3333, 0.1236], ["Si", 0.1667, 0.6667, 0.1648], ["Si", 0.3333, 0.0, 0.1648], ["Si", 0.1667, 0.1667, 0.1648], ["Si", 0.3333, 0.5, 0.1648], ["Si", 0.5, 0.8333, 0.1648], ["Si", 0.5, 0.3333, 0.1648], ["Si", 0.6667, 0.6667, 0.1648], ["Si", 0.8333, 0.0, 0.1648], ["Si", 0.6667, 0.1667, 0.1648], ["Si", 0.8333, 0.5, 0.1648], ["Si", 0.0, 0.8333, 0.1648], ["Si", 0.0, 0.3333, 0.1648], ["C", 1.0, 0.5, 0.1784], ["C", 0.1667, 0.8333, 0.1784], ["C", 0.0, 0.0, 0.1784], ["C", 0.1667, 0.3333, 0.1784], ["C", 0.3333, 0.6667, 0.1784], ["C", 0.3333, 0.1667, 0.1784], ["C", 0.5, 0.5, 0.1784], ["C", 0.6667, 0.8333, 0.1784], ["C", 0.5, 1.0, 0.1784], ["C", 0.6667, 0.3333, 0.1784], ["C", 0.8333, 0.6667, 0.1784], ["C", 0.8333, 0.1667, 0.1784], ["Si", 1.0, 0.5, 0.2197], ["Si", 0.1667, 0.8333, 0.2197], ["Si", 0.0, 0.0, 0.2197], ["Si", 0.1667, 0.3333, 0.2197], ["Si", 0.3333, 0.6667, 0.2197], ["Si", 0.3333, 0.1667, 0.2197], ["Si", 0.5, 0.5, 0.2197], ["Si", 0.6667, 0.8333, 0.2197], ["Si", 0.5, 1.0, 0.2197], ["Si", 0.6667, 0.3333, 0.2197], ["Si", 0.8333, 0.6667, 0.2197], ["Si", 0.8333, 0.1667, 0.2197], ["C", 0.1667, 0.6667, 0.2335], ["C", 0.3333, 0.0, 0.2335], ["C", 0.1667, 0.1667, 0.2335], ["C", 0.3333, 0.5, 0.2335], ["C", 0.5, 0.8333, 0.2335], ["C", 0.5, 0.3333, 0.2335], ["C", 0.6667, 0.6667, 0.2335], ["C", 0.8333, 0.0, 0.2335], ["C", 0.6667, 0.1667, 0.2335], ["C", 0.8333, 0.5, 0.2335], ["C", 0.0, 0.8333, 0.2335], ["C", 0.0, 0.3333, 0.2335], ["H", 0.1667, 0.6667, 0.2568], ["H", 0.3333, 0.0, 0.2568], ["H", 0.1667, 0.1667, 0.2568], ["H", 0.3333, 0.5, 0.2568], ["H", 0.5, 0.8333, 0.2568], ["H", 0.5, 0.3333, 0.2568], ["H", 0.6667, 0.6667, 0.2568], ["H", 0.8333, 0.0, 0.2568], ["H", 0.6667, 0.1667, 0.2568], ["H", 0.8333, 0.5, 0.2568], ["H", 0.0, 0.8333, 0.2568], ["H", 0.0, 0.3333, 0.2568], ["O", 0.3537, 0.5294, 0.9101], ["Ti", 0.1791, 0.1576, 0.6545], ["O", 0.9068, 0.0889, 0.7431], ["Ti", 0.3409, 0.0145, 0.9413], ["O", 0.3187, 0.94, 0.7325], ["O", 0.7193, 0.5511, 0.7866], ["O", 0.1067, 0.7774, 0.8475], ["O", 0.4723, 0.5184, 0.7475], ["O", 0.7592, 0.9588, 0.6866], ["O", 0.9879, 0.7455, 0.9013], ["O", 0.324, 0.6492, 0.6326], ["O", 0.7206, 0.0562, 0.911], ["O", 0.1459, 0.07, 0.7572], ["O", 0.8384, 0.3329, 0.9186], ["Ti", 0.4061, 0.9171, 0.7662], ["O", 0.3417, 0.1527, 0.9649], ["O", 0.0198, 0.5136, 0.7843], ["Ti", 0.3246, 0.1718, 0.7813], ["O", 0.6546, 0.8586, 0.6334], ["Ta", 0.2249, 0.036, 0.7187], ["O", 0.0739, 0.2643, 0.906], ["O", 0.5637, 0.6986, 0.8059], ["O", 0.1267, 0.5272, 0.9133], ["O", 0.866, 0.6937, 0.9636], ["O", 0.2325, 0.3299, 0.8623], ["Ti", 0.154, 0.4337, 0.8779], ["Ti", 0.7727, 0.0768, 0.7749], ["O", 0.4161, 0.3548, 0.7962], ["O", 0.8002, 0.5265, 0.8645], ["Ti", 0.9447, 0.6652, 0.702], ["O", 0.8128, 0.1625, 0.6351], ["O", 0.3001, 0.6861, 0.7514], ["Ti", 0.7035, 0.8638, 0.8237], ["O", 0.4944, 0.4935, 0.963], ["O", 0.7822, 0.7762, 0.7397], ["O", 0.2029, 0.8196, 0.6342], ["Ti", 0.5686, 0.0245, 0.8841], ["O", 0.7528, 0.0603, 0.8135], ["O", 0.7835, 0.7958, 0.8516], ["Ti", 0.529, 0.402, 0.7206], ["O", 0.839, 0.9211, 0.7898], ["O", 0.8171, 0.7158, 0.6835], ["O", 0.533, 0.3384, 0.6813], ["O", 0.3058, 0.8305, 0.8033], ["O", 0.9918, 0.9883, 0.9642], ["O", 0.5083, 0.0364, 0.6317], ["O", 0.8217, 0.485, 0.6807], ["Ti", 0.5477, 0.5399, 0.7856], ["Ta", 0.8122, 0.4368, 0.7742], ["O", 0.5421, 0.7838, 0.7196], ["O", 0.979, 0.4683, 0.6346], ["Ta", 0.2786, 0.7342, 0.6638], ["O", 0.3315, 0.6758, 0.9631], ["O", 0.9386, 0.2946, 0.6895], ["O", 0.1267, 0.3919, 0.7373], ["O", 0.6671, 0.1858, 0.864], ["O", 0.4912, 0.0043, 0.9648], ["O", 0.1483, 0.0294, 0.8692], ["Ti", 0.8429, 0.34, 0.6618], ["O", 0.1118, 0.7098, 0.6867], ["Ti", 0.6719, 0.5343, 0.6606], ["O", 0.0364, 0.8689, 0.72], ["Ti", 0.9941, 0.8501, 0.9415], ["Ti", 0.1432, 0.8573, 0.812], ["O", 0.9881, 0.3897, 0.8576], ["Ti", 0.1078, 0.5456, 0.75], ["O", 0.4433, 0.0959, 0.7785], ["O", 0.1639, 0.8564, 0.965], ["O", 0.0329, 0.0137, 0.6347], ["O", 0.526, 0.5067, 0.6345], ["O", 0.5856, 0.9493, 0.7646], ["O", 0.1754, 0.999, 0.9201], ["Ti", 0.3639, 0.7956, 0.8428], ["Ti", 0.693, 0.2033, 0.9388], ["O", 0.6617, 0.3183, 0.9641], ["Ti", 0.1736, 0.8856, 0.8844], ["Ti", 0.316, 0.6834, 0.9243], ["Ti", 0.0149, 0.225, 0.7159], ["O", 0.7753, 0.372, 0.8135], ["O", 0.2737, 0.83, 0.9161], ["Ti", 0.4978, 0.1713, 0.6599], ["O", 0.2822, 0.5952, 0.6915], ["O", 0.6531, 0.1682, 0.6766], ["Ti", 0.6882, 0.8836, 0.9261], ["O", 0.0097, 0.7967, 0.7825], ["O", 0.8309, 0.1827, 0.9639], ["O", 0.0023, 0.49, 0.965], ["O", 0.2206, 0.0497, 0.8112], ["O", 0.1278, 0.1625, 0.6952], ["O", 0.6342, 0.5745, 0.9031], ["O", 0.3047, 0.0732, 0.68], ["Ti", 0.0157, 0.3676, 0.9388], ["O", 0.6705, 0.407, 0.7402], ["O", 0.5087, 0.1072, 0.9145], ["Ti", 0.1934, 0.196, 0.8907], ["Ti", 0.657, 0.9925, 0.6596], ["O", 0.6631, 0.3345, 0.6343], ["Ti", 0.3934, 0.6177, 0.7234], ["Ti", 0.7082, 0.7812, 0.7052], ["O", 0.3422, 0.1771, 0.6318], ["Ti", 0.4624, 0.4614, 0.9237], ["O", 0.5111, 0.8044, 0.9093], ["O", 0.4565, 0.8812, 0.6746], ["O", 0.3694, 0.2806, 0.9089], ["O", 0.8123, 0.6413, 0.633], ["O", 0.8331, 0.847, 0.9138], ["O", 0.6648, 0.8439, 0.9642], ["Ta", 0.8032, 0.6868, 0.8826], ["O", 0.3693, 0.9359, 0.8668], ["O", 0.7886, 0.2539, 0.7641], ["O", 0.1756, 0.3045, 0.6348], ["O", 0.5609, 0.8792, 0.8494], ["Ti", 0.8116, 0.3672, 0.852], ["O", 0.275, 0.6281, 0.8605], ["O", 0.9515, 0.5639, 0.7362], ["Ti", 0.9471, 0.9018, 0.7612], ["O", 0.564, 0.5748, 0.6957], ["O", 0.1405, 0.3358, 0.9635], ["O", 0.3749, 0.2299, 0.7347]]}, "definitions": "The barrier for holes is the channel's valence edge less the insulator's, and that for electrons is the insulator's conduction edge less the channel's. By our own rule, the glass's valence edge passes over one filled level for every 20 anions, which in oxides usually puts it 0.2 to 0.7 eV under the highest, and with nitrogen can put it further. Its conduction edge passes over up to as many empty levels that are spread over fewer than ten atoms.", "run_times": ["r²SCAN and HSE06 on the channel's crystal (8 atoms): 8 s on 16 vCPUs (Intel Xeon).", "melt, quench and vibrations of the glass with PET-MAD, 6 runs (107 atoms): 2,342 to 2,543 s each on 4 vCPUs (AMD EPYC).", "r²SCAN relaxation of the glass in the DFT code, 6 runs (107 atoms): 296 to 766 s each on 16 vCPUs (AMD EPYC).", "levels of the glass in the DFT code, once with HSE06 and twice with dielectric-dependent PBE0, 6 runs (107 atoms): 340 to 568 s each on 16 vCPUs (AMD EPYC, Intel Xeon).", "melt and quench of the insulator on the channel with PET-MAD, 10 runs (287 atoms): 739 to 6,506 s each on 16 vCPUs (AMD EPYC, Intel Xeon).", "r²SCAN relaxation of the stack in the DFT code, 10 runs (383 atoms): 251 to 611 s each on 16 vCPUs (Intel Xeon)."]}